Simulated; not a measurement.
{"formula": "C16H10O6", "space_group": "P2_1/c", "property": "spin–orbit splittings at the band edges", "method": {"name": "r²SCAN with spin–orbit coupling", "program": "dft", "known_error": "In our tests on 11 semiconductors with no atom heavier than tellurium, r²SCAN's split-off energies were typically 5% under the measured ones (in Carrier and Wei, arXiv:cond-mat/0403409), while its gaps are usually too narrow, and its spin splittings have had only one test against measurement (Sakano et al., arXiv:1205.3005)."}, "notes": ["The bands, and so the gap, were made self-consistent with spin–orbit coupling, with no atom moved.", "The crystal has an inversion, which with time reversal keeps every level twofold, so no band's spins are split.", "Coordinates of k are in the reciprocal axes of the conventional cell.", "The remaining notes are on the crystal's structure and ground state.", "In a crystal of molecules, the gap in r²SCAN+rVV10 was typically 35 to 45% narrower than by G₀W₀ in our tests."], "structure": {"cell": {"a": 7.824, "b": 7.948, "c": 10.552, "beta": 111.52}, "sites": [["C", "4e", 0.0122, 0.0435, 0.4383], ["C", "4e", 0.1248, 0.681, 0.1244], ["C", "4e", 0.143, 0.6623, 0.574], ["C", "4e", 0.1898, 0.0397, 0.7759], ["C", "4e", 0.2405, 0.6314, 0.2532], ["C", "4e", 0.2773, 0.5552, 0.659], ["C", "4e", 0.3754, 0.7365, 0.3389], ["C", "4e", 0.3914, 0.6043, 0.7899], ["H", "4e", 0.0559, 0.6245, 0.4722], ["H", "4e", 0.2049, 0.1836, 0.4199], ["H", "4e", 0.2936, 0.0691, 0.1225], ["H", "4e", 0.4626, 0.6955, 0.44], ["H", "4e", 0.4937, 0.5177, 0.8538], ["O", "4e", 0.0405, 0.0879, 0.6695], ["O", "4e", 0.1919, 0.0854, 0.4731], ["O", "4e", 0.2638, 0.1318, 0.8729]], "relaxed_in": "r²SCAN+rVV10", "starting_structure": "a measured one from the Crystallography Open Database"}, "values": {"r²SCAN_gap_without_the_coupling_eV": 3.77, "r²SCAN_gap_with_the_coupling_eV": 3.77, "valence_top_at": "near k = (0.5, 0.33, 0)", "conduction_bottom_at": "zone-boundary point k = (0.5, 0, 0)", "valence_spin_splitting_meV": 0, "valence_spin_splitting_coefficient_α_eV_Å": 0, "conduction_spin_splitting_meV": 0, "conduction_spin_splitting_coefficient_α_eV_Å": 0}, "ground_state": {"method": "r²SCAN+rVV10", "program": "dft", "energy_above_hull_meV_per_atom": 217, "magnetic_order": "none"}, "notes_on_the_results": {"notes": ["Without the coupling, neither edge is a threefold level that lies clear of the other bands, so no split-off energy is given.", "The remaining notes are on the crystal's structure and ground state.", "Its volume ends 6% smaller than in the measured structure from which it began. The calculation leaves out thermal and zero-point expansion."]}, "run_times": {"this_property": ["r²SCAN single point, 2 runs (64 atoms): 7 s (20 k-points) and 15 s (72 k-points) on 16 vCPUs (AMD EPYC).", "r²SCAN single point with band energies, 3 runs (64 atoms, 20 k-points): from 10 s (bands at 15 k-points) to 33 s (bands at 57 k-points) on 16 vCPUs (AMD EPYC), summing to 58 s.", "r²SCAN+SOC single point with band energies (64 atoms, 20 k-points, with a search for the band edges over many further k-points): 24 s on 16 vCPUs (AMD EPYC).", "Together these used 28 vCPU-minutes."]}}